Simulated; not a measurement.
{"formula": "Li2PuSbS4", "space_group": "P2/m", "property": "refractive index and optical absorption", "method": {"name": "r²SCAN by independent particles, moved to HSE06's gap, without excitons, local fields, phonons or spin–orbit coupling", "program": "dft", "known_error": "We have no test on magnets, and in our tests on 54 other crystals with direct gaps over 1.2 eV, it missed the refractive index measured below the gap by 3% on average."}, "notes": ["Spin–orbit coupling, which is left out, splits a partly filled f shell, and may change the gap and this spectrum markedly.", "The onsets share the error of HSE06's gap. We have no test on such magnets, and in our tests on four magnetic dioxides of actinides HSE06 missed the measured gap by 0.3 eV on average.", "The remaining notes are on the crystal's structure and ground state.", "A partly filled 5f shell has several states in r²SCAN, and a calculation can end in one that is up to 0.1 eV per atom above the lowest, with another gap and another ranking of the magnetic orders.", "r²SCAN puts the filled 5f levels of plutonium too high and the empty ones too low, so the real gap may be much wider than r²SCAN's.", "r²SCAN can choose the wrong magnetic order, or give one to a crystal that really has none."], "caution": "Some of these results are doubtful; see the notes after them.", "values": {"refractive_index_at_long_wavelengths": 2.76, "electronic_permittivity": 7.59, "refractive_index_at_589_nm": 3.02, "refractive_index_at_589_nm_by_polarisation": {"perpendicular to the bc plane": 2.83, "at 7° from c": 3.1, "nearly perpendicular to the ac plane": 3.13}, "birefringence_at_long_wavelengths": 0.243, "birefringence_at_589_nm": 0.302, "abbe_number": null, "onset_of_direct_absorption_at_1_per_μm_eV": 2.03, "onset_above_band_gap_eV": 0.36, "onset_of_direct_absorption_at_10_per_μm_eV": 3.12, "direct_absorption_at_589_nm_per_μm": 1.4, "efficiency_of_an_ideal_solar_cell_0.5_μm_thick_by_direct_absorption_percent": 15.8}, "structure": {"cell": {"a": 6.599, "b": 3.963, "c": 6.878, "beta": 110.62}, "sites": [["Li", "1a", 0, 0, 0], ["Li", "1f", 0, 0.5, 0.5], ["Pu", "1e", 0.5, 0.5, 0], ["Sb", "1g", 0.5, 0, 0.5], ["S", "2m", 0.2462, 0, 0.7438], ["S", "2n", 0.2464, 0.5, 0.25]], "relaxed_in": "r²SCAN", "starting_structure": "a calculated one from the Alexandria database"}, "ground_state": {"method": "r²SCAN", "program": "dft", "energy_above_hull_meV_per_atom": 40, "magnetic_order": "antiferromagnetic"}, "notes_on_the_results": {"notes": ["Every transition is moved up by 0.88 eV, which makes the least direct gap 1.68 eV, as in HSE06. That is also its band gap.", "The transition across r²SCAN's least direct gap is forbidden or nearly so: its Kane energy 2|p|²/m is under 0.01 eV. The first transition at that point whose mean Kane energy is 1 eV or more lies 1.64 eV higher.", "Direct absorption that is under 1 per μm, but can still matter in a thick piece, begins at the least direct gap of 1.68 eV.", "Some polarisation reaches 1 per μm at 2.00 eV, and at 2.22 eV all of them do, a spread of 0.22 eV. The first polarisation lies nearly perpendicular to the ac plane and the last at 28° from a, 60° apart. In between, the strongest absorption falls back to 1.6 per μm, at 2.16 eV.", "Up to 9 eV, the mean ε₂, smoothed by 0.1 eV, has peaks of 11 at 4.2 eV, 12 at 5.2 eV and 6.7 at 8.4 eV.", "Light of 589 nm lies above the direct gap, so the index there is the real part of a complex one, which we haven't tested and which can change fast with the wavelength. The mean index rises by 0.1953 from 656 to 486 nm, for an Abbe number of 10.4, which doesn't count, since the crystal absorbs at or near those wavelengths.", "Sunlight (AM1.5G) offers 23.2 mA/cm² above the band gap of 1.68 eV, of which a film 500 nm thick on a mirror, with no reflection at its front, absorbs 12.7. With only the radiative loss of a perfect absorber with that gap, a film's efficiency would be 15.8%. That is as uncertain as the absorption near the edge.", "The shift exceeds the gap that it corrects, so the strength of the absorption near the edge is uncertain. Where that absorption is strong, the index is uncertain too, even at long wavelengths. In a magnet one shift for all transitions is crude, and those within an ion's own shell, which colour many such crystals, are missing. Its magnetic order, with its orbitals, has less symmetry than the given structure, and so adds to any difference between polarisations. Domains, or warmth, would average that part out. With Pu, spin–orbit coupling could lower the edge by anything from almost nothing to about 1.2 eV, and no value from this spectrum is corrected for that. If p, d or f levels of Pu and Sb form a band edge, spin–orbit coupling mixes them, which can brighten a weak or forbidden transition, though not one that parity forbids, and can shrink the spread between polarisations. r²SCAN misplaces the f levels of Pu, so the transitions from or to them are unreliable.", "The remaining notes are on the crystal's structure and ground state.", "The ground state's moments on plutonium are the spins alone, without the orbital moments that spin–orbit coupling brings. The real moments on plutonium, and their order, may be quite different, or they may vanish."]}, "run_times": {"this_property": ["HSE06 single point with band energies, 2 runs (32 atoms, 12 k-points, bands at 6 k-points, spin-polarised): 20 to 24 min each on 32 vCPUs (Intel Xeon).", "PBEsol+U single point, 2 runs (32 atoms, 6 k-points, spin-polarised): 35 s to 11 min each on 4 vCPUs (Intel Xeon).", "PBEsol+U search for the lowest filling of the orbitals (32 atoms, 6 k-points, spin-polarised, light settings): 20 min on 4 vCPUs (Intel Xeon).", "r²SCAN single point with independent-particle optics (32 atoms, 96 k-points, 176 empty bands, k·p interpolation between the k-points, spin-polarised): 60 min on 16 vCPUs (AMD EPYC).", "r²SCAN single point with independent-particle optics (32 atoms, 96 k-points, 1 k-point for the optics, 93 empty bands, spin-polarised): 11 min on 32 vCPUs (Intel Xeon).", "Together these used 47 vCPU-hours."]}}